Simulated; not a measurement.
{"formula": "La3NiGe3", "space_group": "C2/m", "property": "electric field gradients and quadrupole couplings", "method": {"name": "r²SCAN", "program": "our DFT code", "known_error": "In our tests on 74 crystals, none a known magnet or with a U, 83 quadrupole couplings lay typically 10% from the measured ones, but small ones can be far off, and in four salts with nearly degenerate d orbitals Fe's Mössbauer splittings were mostly 1.6 to 3 times too large."}, "notes": ["The gradients are for atoms at rest. Vzz is the tensor's principal value of largest size. A coupling is the size of eQVzz/h, for the isotope's tabulated quadrupole moment Q (Stone, IAEA, INDC(NDS)-0833, 2021). A site's number counts its element's sites in the structure's order.", "The gradient at Ni is less sure than the known error says. In our repeats of gradients over 0.3 × 10²¹ V/m² that passed our other checks, our DFT code's and VASP's sizes differed by over a quarter at 17 of 48 sites of Ni and 12 of 44 of Ir, against 4% of all others.", "The gradients are those of the magnetic state, whose order, uneven filling of the orbitals or slight distortion can give a site a gradient or an asymmetry that the structure's symmetry forbids. Where it makes a site's atoms differ, the largest is given. An NQR line leaves out the hyperfine field of that order, which would split it.", "The remaining notes are on the crystal's structure and ground state.", "r²SCAN can give a metal moments that are too large, or that the real one lacks, and can choose the wrong order."], "caution": "Some of these results are doubtful; see the notes after them.", "structure": {"cell": {"a": 11.362, "b": 4.372, "c": 14.528, "beta": 110.47}, "sites": [["La", "4i", 0.031, 0, 0.3897], ["La", "4i", 0.1052, 0, 0.9205], ["La", "4i", 0.2487, 0, 0.2346], ["Ni", "4i", 0.2621, 0, 0.6081], ["Ge", "4i", 0.3287, 0, 0.4587], ["Ge", "4i", 0.3935, 0, 0.9232], ["Ge", "4i", 0.4514, 0, 0.7603]], "relaxed_in": "r²SCAN", "starting_structure": "a calculated one from the Alexandria database"}, "values": {"sites": {"La1": {"Vzz_1e21_V_per_m2": 7.87, "asymmetry": 0.2, "Vzz_axis": "at 52° to its shortest bond (to Ge)", "isotope": "139La", "quadrupole_coupling_size_MHz": 39.2, "highest_NQR_line_MHz": 8.36}, "La2": {"Vzz_1e21_V_per_m2": -3.32, "asymmetry": 0.91, "Vzz_axis": "at 51° to its shortest bond (to Ge)", "isotope": "139La", "quadrupole_coupling_size_MHz": 16.5, "highest_NQR_line_MHz": 3.23}, "La3": {"Vzz_1e21_V_per_m2": 5.03, "asymmetry": 0.72, "Vzz_axis": "towards a neighbouring Ge", "isotope": "139La", "quadrupole_coupling_size_MHz": 25.0, "highest_NQR_line_MHz": 5.07}, "Ni": {"Vzz_1e21_V_per_m2": -1.15, "asymmetry": 0.9, "isotope": "61Ni", "quadrupole_coupling_size_MHz": 4.52, "highest_NQR_line_MHz": 2.55}, "Ge1": {"Vzz_1e21_V_per_m2": 11.0, "asymmetry": 0.56, "isotope": "73Ge", "quadrupole_coupling_size_MHz": 52.1, "highest_NQR_line_MHz": 8.46}, "Ge2": {"Vzz_1e21_V_per_m2": -11.0, "asymmetry": 0.62, "isotope": "73Ge", "quadrupole_coupling_size_MHz": 52.1, "highest_NQR_line_MHz": 8.41}, "Ge3": {"Vzz_1e21_V_per_m2": 11.9, "asymmetry": 0.09, "isotope": "73Ge", "quadrupole_coupling_size_MHz": 56.5, "highest_NQR_line_MHz": 9.41}}}, "ground_state": {"method": "r²SCAN", "program": "our DFT code", "energy_above_hull_meV_per_atom": 55, "magnetic_order": "ferromagnetic", "kind_of_order_is_decided_in_this_method": false}, "notes_on_the_results": {"notes": ["At Ni, Ge1, Ge2 and Ge3, a coarser mesh of k-points may change the gradient by up to a quarter, or by 0.04 × 10²¹ V/m² where it is small.", "Where the asymmetry is near 1, Vzz's sign and axis say little.", "The remaining notes are on the crystal's structure and ground state.", "The magnetic order is undecided, since the lowest states are too close to rank with confidence."]}, "run_times": {"this_property": ["Our DFT code, r²SCAN single point with electric field gradients, 2 runs (14 atoms, spin-polarised): 1.9 min (288 k-points) and 4.3 min (720 k-points) on 16 vCPUs (AMD EPYC)."]}}